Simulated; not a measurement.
{"formula": "LiBaClF2", "space_group": "Cmcm", "property": "spin–orbit splittings at the band edges", "method": {"name": "r²SCAN with spin–orbit coupling", "program": "dft", "known_error": "In our tests on 11 semiconductors with no atom heavier than tellurium, r²SCAN's split-off energies were typically 5% under the measured ones (in Carrier and Wei, arXiv:cond-mat/0403409), while its gaps are usually too narrow, and its spin splittings have had only one test against measurement (Sakano et al., arXiv:1205.3005)."}, "notes": ["The bands, and so the gap, were made self-consistent with spin–orbit coupling, with no atom moved.", "The crystal has an inversion, which with time reversal keeps every level twofold, so no band's spins are split.", "The remaining notes are on the crystal's structure and ground state.", "The gap of a halide in r²SCAN is typically 25 to 35% too narrow, by our tests."], "values": {"r²SCAN_gap_without_the_coupling_eV": 7.04, "r²SCAN_gap_with_the_coupling_eV": 7.03, "valence_top_at": "Γ", "conduction_bottom_at": "Γ", "valence_spin_splitting_meV": 0, "valence_spin_splitting_coefficient_α_eV_Å": 0, "conduction_spin_splitting_meV": 0, "conduction_spin_splitting_coefficient_α_eV_Å": 0}, "structure": {"cell": {"a": 4.122, "b": 11.507, "c": 7.577}, "sites": [["Li", "4a", 0, 0, 0], ["Ba", "4c", 0, 0.2744, 0.25], ["Cl", "4c", 0, 0.5503, 0.25], ["F", "8f", 0, 0.1554, 0.5535]], "relaxed_in": "r²SCAN", "starting_structure": "a calculated one from the Alexandria database"}, "ground_state": {"method": "r²SCAN", "program": "dft", "energy_above_hull_meV_per_atom": 62, "magnetic_order": "none"}, "notes_on_the_results": {"notes": ["Without the coupling, neither edge is a threefold level that lies clear of the other bands, so no split-off energy is given."]}, "run_times": {"this_property": ["r²SCAN+SOC single point with band energies (10 atoms, 48 k-points, with a search for the band edges over many further k-points): 8 s on 16 vCPUs (Intel Xeon)."]}}